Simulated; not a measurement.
{"formula": "Cs2Cu2Si8O19", "space_group": "P2_1/m", "property": "effective masses", "method": {"name": "r²SCAN without spin–orbit coupling or phonons, as the bare bands' conductivity masses, averaged over each edge's carriers at 300 K", "program": "The DFT code and BoltzTraP2 26.3.1"}, "notes": ["A carrier's mass is the harmonic mean over directions.", "The distance to the next band is the least at one k-point, among the states within 0.1 eV of the edge.", "The moments are held in their order, which a real crystal may have lost at 300 K. Another order, even of nearly the same energy, can halve or double a heavy mass.", "Values are capped at 50 mₑ. A heavier mass is only rough, and the interpolation's noise can make it far too light.", "Coordinates of k are in the reciprocal axes of the conventional cell.", "The remaining notes are on the crystal's structure and ground state.", "r²SCAN can choose the wrong magnetic order, or give one to a crystal that really has none."], "caution": "Some of these results are doubtful; see the notes after them.", "structure": {"cell": {"a": 9.97, "b": 8.514, "c": 11.724, "beta": 94.79}, "sites": [["Cs", "2e", 0.0102, 0.25, 0.5469], ["Cs", "2e", 0.403, 0.25, 0.0211], ["Cu", "4f", 0.3498, 0.0072, 0.5156], ["Si", "4f", 0.0569, 0.0654, 0.8852], ["Si", "4f", 0.171, 0.0693, 0.2808], ["Si", "4f", 0.2971, 0.5639, 0.767], ["Si", "4f", 0.4364, 0.5662, 0.2642], ["O", "2a", 0, 0, 0], ["O", "2e", 0.0914, 0.25, 0.9019], ["O", "2e", 0.1257, 0.25, 0.2516], ["O", "2e", 0.5989, 0.25, 0.7569], ["O", "2e", 0.6698, 0.25, 0.2211], ["O", "4f", 0.051, 0.5427, 0.223], ["O", "4f", 0.1967, 0.522, 0.8661], ["O", "4f", 0.194, 0.0298, 0.4128], ["O", "4f", 0.2438, 0.5052, 0.6433], ["O", "4f", 0.3061, 0.0349, 0.2131], ["O", "4f", 0.4408, 0.0215, 0.8137], ["O", "4f", 0.4754, 0.5217, 0.3962]], "relaxed_in": "r²SCAN", "starting_structure": "a calculated one from the Materials Project"}, "values": {"electron_mass_mₑ": "over 50", "electron_masses_by_direction_mₑ": {"along a": "over 50", "along b": "over 50", "normal to the ab plane": "over 50"}, "electron_density_of_states_mass_mₑ": 23, "effective_density_of_conduction_states_at_300_K_per_cm3": 2.7e+21, "conduction_bottom_at": "zone-boundary point k = (0.5, 0, −0.5)", "distance_to_the_next_conduction_band_of_its_spin_eV": 0.0, "hole_mass_mₑ": "over 50", "hole_masses_by_direction_mₑ": {"along a": "over 50", "along b": "over 50", "normal to the ab plane": "over 50"}, "hole_density_of_states_mass_mₑ": 22, "effective_density_of_valence_states_at_300_K_per_cm3": 2.6e+21, "valence_top_at": "Γ", "distance_to_the_next_valence_band_of_its_spin_eV": 0.0}, "ground_state": {"method": "r²SCAN", "program": "dft", "energy_above_hull_meV_per_atom": 0, "magnetic_order": "antiferromagnetic"}, "notes_on_the_results": {"notes": ["The conduction band comes within 0.02 eV of its bottom at Γ too.", "Electrons, whose edge lies at the zone-boundary point k = (0.5, 0, −0.5): 200 mₑ along a, 550 along b and 6700 normal to the ab plane, with a harmonic mean of 420. Their band comes within 0.02 eV of that edge at Γ, where the gap counts as direct. Their density-of-states mass, with all bands and valleys, is 22.8 mₑ. At the edge's own wavevector, the next band of its spin lies 0.01 eV higher. Among the states within 0.1 eV of the edge, that vertical distance falls to zero.", "Holes, whose edge lies at Γ: 180 mₑ along a, 630 along b and 1700 normal to the ab plane, with a harmonic mean of 390. Their density-of-states mass, with all bands and valleys, is 21.9 mₑ. At the edge's own wavevector, the next band of its spin lies 0.01 eV lower. Among the states within 0.1 eV of the edge, that vertical distance falls to zero.", "HSE06 puts the valence top at zone-boundary point k = (0, 0, 0.5), so the holes' masses may differ from these.", "The gap of these bands, 2.20 eV, is well under HSE06's, 4.69, but HSE06 can overstate the gaps of such compounds, so either may be the nearer.", "The remaining notes are on the crystal's structure and ground state.", "Without a U, the gap in r²SCAN of a compound with moments on an open d shell can be several times too narrow."], "on_the_method": {"known_error": "We have no test on magnets or on bands as narrow as its electrons' and holes', whose masses depend strongly on the functional, and whose real carriers often hop as small polarons."}}, "run_times": {"this_property": ["r²SCAN single point with band energies, 6 runs (62 atoms, 48 k-points, spin-polarised): from 1.8 min (bands at 22 k-points) to 11 min (bands at 160 k-points) on 16 vCPUs, summing to 37 min.", "BoltzTraP2, band interpolation and Boltzmann transport (62 atoms, 16 bands, 22 irreducible k-points): 5 s on 4 vCPUs (AMD EPYC).", "Together these used 10 vCPU-hours."]}}